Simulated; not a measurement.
{"formula": "Ag2Al2SeS3", "space_group": "C2", "property": "effective masses", "method": {"name": "r²SCAN without spin–orbit coupling or phonons, as the bare bands' conductivity masses, averaged over each edge's carriers at 300 K", "program": "The DFT code and BoltzTraP2 26.3.1", "known_error": "In our tests against HSE06 with spin–orbit coupling, r²SCAN's mean masses were 8% off for the electrons of 12 semiconductors and 13% off for the holes of nine, which were mostly too light."}, "notes": ["A carrier's mass is the harmonic mean over directions.", "The distance to the next band is the least at one k-point, among the states within 0.1 eV of the edge.", "Coordinates of k are in the reciprocal axes of the conventional cell.", "The remaining notes are on the crystal's structure and ground state.", "r²SCAN puts Cu's and Ag's filled d levels too high, so such a compound's gap is typically 0.6 to 1.1 eV too narrow, and can close."], "values": {"electron_mass_mₑ": 0.23, "electron_masses_by_direction_mₑ": {"at 23° from the normal to the ab plane": 0.22, "along b": 0.24, "at 23° from a": 0.24}, "electron_density_of_states_mass_mₑ": 0.23, "effective_density_of_conduction_states_at_300_K_per_cm3": 2.7e+18, "conduction_bottom_at": "Γ", "distance_to_the_next_conduction_band_eV": 0.76, "hole_mass_mₑ": 1.9, "hole_masses_by_direction_mₑ": {"at 7° from the normal to the ab plane": 1.6, "along b": 1.9, "at 7° from a": 2.4}, "hole_density_of_states_mass_mₑ": 4.5, "effective_density_of_valence_states_at_300_K_per_cm3": 2.4e+20, "valence_top_at": "near k = (0.56, 0, −0.6)", "distance_to_the_next_valence_band_eV": 0.2}, "structure": {"cell": {"a": 11.923, "b": 5.751, "c": 5.847, "beta": 118.54}, "sites": [["Ag", "4c", 0.134, 0, 0.8711], ["Al", "4c", 0.127, 0.5176, 0.3822], ["Se", "2a", 0, 0.2956, 0], ["S", "2b", 0, 0.7198, 0.5], ["S", "4c", 0.2508, 0.2668, 0.7026]], "relaxed_in": "r²SCAN", "starting_structure": "a calculated one from the Open Quantum Materials Database"}, "ground_state": {"method": "r²SCAN", "program": "dft", "energy_above_hull_meV_per_atom": 3, "magnetic_order": "none"}, "run_times": {"this_property": ["r²SCAN single point with band energies, 2 runs (8 atoms, 60 k-points): 10 s (bands at 1 k-point) and 11 s (bands at 86 k-points) on 4 vCPUs (AMD EPYC).", "r²SCAN single point with band energies, 4 runs (8 atoms, 60 k-points): from 8 s (bands at 320 k-points) to 20 s (bands at 261 k-points) on 16 vCPUs (AMD EPYC), summing to 46 s.", "BoltzTraP2, band interpolation and Boltzmann transport (8 atoms, 4 bands, 597 irreducible k-points): 7 s on 4 vCPUs (AMD EPYC).", "Together these used 14 vCPU-minutes."]}}